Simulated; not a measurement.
{"formula": "SrIn2Sn3", "space_group": "C2/c", "property": "orbital make-up of the electronic states", "method": {"name": "r²SCAN, with Löwdin's projections of the states", "program": "our DFT code", "known_error": "In our tests on 61 crystals, our DFT code and VASP agreed within 0.05 eV on a centre and 1 point on a share nine times in ten, but another choice of orbitals often changes a share by 10 to 60% of itself, and typically moves a centre by 0.1 eV, or by 0.3 for an early metal's d and 0.7 for a metal's p."}, "notes": ["Our DFT code projects the states on free atoms' orbitals, made orthogonal by Löwdin's method, and our own script averages over energy, so counts and shares are approximate.", "A shell's centre is the mean energy of the middle 80% of its filled states, over all its element's atoms, and its marks are the means around their 10% and 90% points. Its count includes its share of the bonds, so a formally empty shell has one too.", "Energies are from the Fermi level, and states are counted down to −17 eV. A shell may have gaps between its marks, so its centre is a mean and needn't be a level. Weight in a distant band can pull a mark far out, and the centre too.", "Densities of states are of both spins, and are converged to about 5%, except beside narrow peaks and in dips. Those at the Fermi level are averaged over about 0.1 eV, so beside a steep edge they take in its tail.", "The rest of the states lies in shells that aren't named, such as most elements' outer s, or in no orbital, as between the atoms. Most metals' empty p shells aren't projected on, so their neighbours' counts and shares take in part of that weight.", "The empty d shell of Sr is projected on for the shares, and not for the counts.", "The d shell of Sr is wide enough to take in part of the neighbours' states, so its weight at the Fermi level can be too high.", "These states are calculated without spin–orbit coupling, which would split In 5p and Sn 5p.", "The remaining notes are on the crystal's structure and ground state.", "r²SCAN puts grey tin, the reference for Sn, about 0.1 eV per atom too far below white tin, the metal (against the real difference in Mehl et al., arXiv:2010.07168). So a metal's formation energy can be about 0.1 eV too high for each Sn atom, as our fit to measured intermetallics also finds, with a wide scatter. That changes its energy above the hull only where elemental Sn is a competing phase."], "caution": "The crystal's structure or ground state is in some doubt; see the notes after the results.", "structure": {"cell": {"a": 7.147, "b": 10.571, "c": 9.044, "beta": 89.74}, "sites": [["Sr", "4e", 0, 0.1358, 0.25], ["In", "8f", 0.1526, 0.1594, 0.8877], ["Sn", "4e", 0, 0.5729, 0.25], ["Sn", "8f", 0.2192, 0.3943, 0.4418]], "relaxed_in": "r²SCAN", "starting_structure": "a calculated one from the Alexandria database"}, "values": {"filled_shells": {"In 5s": {"electrons_per_atom": 1.4, "centre_eV": -4.95, "lower_mark_eV": -8.2, "upper_mark_eV": -1.4}, "In 5p": {"electrons_per_atom": 1.9, "centre_eV": -3.15, "lower_mark_eV": -8.2, "upper_mark_eV": -0.6}, "Sn 5s": {"electrons_per_atom": 1.6, "centre_eV": -6.88, "lower_mark_eV": -9.5, "upper_mark_eV": -2.3}, "Sn 5p": {"electrons_per_atom": 2.6, "centre_eV": -2.7, "lower_mark_eV": -7.1, "upper_mark_eV": -0.5}}, "states_at_the_fermi_level_per_eV_per_atom": 0.47, "mean_states_per_eV_per_atom_in_ranges_from_the_fermi_level": {"−1.5 to 0 eV": 0.49, "−0.3 to 0 eV": 0.49, "0 to 0.3 eV": 0.46, "0 to 1.5 eV": 0.47}, "shares_at_the_fermi_level_percent": {"Sn 5p": 48, "In 5p": 21, "Sr 4d": 12, "Sn 5s": 8, "In 5s": 7, "the rest": 4}, "states_at_the_fermi_level_per_eV_per_atom_of_its_element": {"Sr 4d": 0.34, "In 5s": 0.097, "In 5p": 0.3, "Sn 5s": 0.079, "Sn 5p": 0.46}}, "ground_state": {"method": "r²SCAN", "program": "our DFT code", "energy_above_hull_meV_per_atom": 101, "magnetic_order": "none"}, "notes_on_the_results": {"notes": ["Within 1.5 eV of the Fermi level the density of states, per eV and atom and averaged over about 0.1 eV, is highest (0.59) at the upper end of that range. Within 1.5 eV of the Fermi level it is lowest (0.40) at +0.30 eV.", "The remaining notes are on the crystal's structure and ground state.", "The crystal's relaxation moved far from the starting structure."]}, "run_times": {"this_property": ["Our DFT code, r²SCAN single point with density of states, 2 runs (12 atoms, 144 k-points, 968-point k-mesh for the density of states): 54 to 65 s each on 16 vCPUs (AMD EPYC).", "Of these, the runs added for the analysis of the shells (methods run: r²SCAN) used 14 vCPU-minutes.", "Of these, the runs added for the analysis of the Fermi level (methods run: r²SCAN) used 17 vCPU-minutes.", "A calculation may also rest on runs that weren't added for it."]}}